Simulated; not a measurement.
{"formula": "BaSr2O3", "space_group": "Immm", "property": "point defect", "of": {"defect": "Er on Sr's site"}, "method": {"name": "r²SCAN supercell at one k-point, searched from several starting structures in PBEsol, corrected for its size, and set against HSE06's band edges, with the 4f electrons of Er held in the core, as many as Er³⁺ has", "program": "VASP 6.6.1, with our DFT code for the band edges and the permittivity, and pydefect 0.10.1 for the correction", "known_error": "This sort of defect wasn't checked systematically, but donors' levels deeper than 0.1 eV were 0.4 eV from measured ones on average, and anion vacancies' 0.6 eV; any level at which the 4f shell of Er gains or loses an electron is missing, and so is any charge that needs one; formation energies were 0.5 eV off for Schottky and Frenkel pairs, nearly all in halides, and a like calculation of neutral oxygen vacancies was 0.8 eV off."}, "notes": ["Charges from +1 to −1 were calculated, in a supercell of 54 atoms whose images lie 11.2 Å apart. There, at one mean-value k-point, away from Γ, VASP relaxed ten defect structures with PBEsol, and then, with r²SCAN, the best at each charge that the defect held. A relaxation stops, often at its first step in the second functional, once it is predicted to gain under 4 meV more in the first or 8 meV in the second, and that gain is counted. One that runs out of steps may have up to 50 meV left. The size correction (after Kumagai and Oba) uses a static permittivity of 24 to 33 by axis.", "The remaining notes are on the crystal's structure and ground state.", "The gap in r²SCAN is typically 20 to 30% too narrow, by our tests."], "caution": "Some of these results are doubtful; see the notes after them.", "values": {"host_band_gap_eV": 3.92, "stable_charges": [1, 0], "transition_levels": [{"charges": "+1/0", "above_valence_band_eV": 3.92, "below_conduction_band_eV": 0.01, "kind": "shallow donor"}], "formation_energy_with_fermi_level_at_valence_band_top_eV": {"+1": -2.99, "0": 0.93}, "formation_energy_with_fermi_level_in_mid_gap_eV": -1.03, "growth_for_these_energies": {"favours_the_defect": "most", "chemical_potentials_from_elements_at_0_K_eV": {"Er": -1.85, "Sr": -0.49}, "in_equilibrium_with": ["the phases into which the crystal would decompose, in its place", "solid BaO from the Materials Project", "solid SrO from the Materials Project", "solid Ba₂O from our own calculations", "solid BaEr₂O₄ from the Materials Project"]}}, "structure": {"cell": {"a": 3.726, "b": 5.301, "c": 11.267}, "sites": [["Ba", "2a", 0, 0, 0], ["Sr", "4i", 0, 0, 0.3316], ["O", "2d", 0.5, 0, 0.5], ["O", "4j", 0.5, 0, 0.1783]], "relaxed_in": "r²SCAN", "starting_structure": "a calculated one from the Alexandria database"}, "ground_state": {"method": "r²SCAN", "program": "our DFT code", "energy_above_hull_meV_per_atom": 25, "magnetic_order": "none"}, "notes_on_the_results": {"notes": ["Aligned by the mean electrostatic potential, HSE06's valence-band top lies 0.75 eV below r²SCAN's, and its conduction-band bottom 0.34 eV above r²SCAN's, whose gap is 2.84 eV with the supercell's settings. Unless it is said below, a deep level stays put while those edges move, so its depth changes by that edge's shift.", "The level (+1/0) is shallow: no deeper state of its electron was found by a search that began in PBEsol, and a hydrogen-like model with a calculated band mass of 0.5 free-electron masses binds it by under 0.01 eV.", "At a charge of +1, it has 6 O at 2.34 Å, where Sr had 6 O at 2.54 to 2.66 Å.", "These energies put the crystal 25 meV per atom above its competing phases of other formulas, which is within the functional's error, so it is taken as level with them, which narrows the chemical potentials' range or fixes them.", "The 4f electrons of Er are held in the core, so any band edge, level or trapping that they would bring is left out. At a charge of −1 the extra electrons spread widely from each of the search's usual starting structures that settled in PBEsol, whose conduction band lies too low. So four distorted starting structures were relaxed again at a k-point where that band lies 0.28 eV higher. None gave a settled structure with those electrons localised in the gap. A DX centre isn't ruled out.", "O₂ is taken as no richer than at 1000 K and 1 bar, and all else is at 0 K. With the Fermi level less than 2.99 eV above the valence-band top its energy is below zero, so it would form until it had pushed the Fermi level back.", "Only the nearest neighbours are listed, so longer bonds may be left out. HSE06 often makes so wide a gap too narrow, by a few tenths of an eV or, in the widest, by over 2 eV, so levels may lie further from one edge or both than is given, and one just inside the true gap may be missed. The edges' error also passes into the formation energies of charged states, and of those with a shallow or localised carrier.", "Another form of this crystal is 4 meV per atom lower, so this one may be unstable to a distortion that this supercell can't hold."]}, "run_times": {"this_property": ["Our DFT code, r²SCAN single point (6 atoms, 72 k-points): 7 s on 4 vCPUs (AMD EPYC).", "Our DFT code, HSE06 single point with band energies (6 atoms, 72 k-points, bands at 1 k-point): 9 s on 16 vCPUs (AMD EPYC).", "Our DFT code, r²SCAN single point with band energies (6 atoms, 243 k-points, bands at 4 k-points): 8 s on 4 vCPUs (AMD EPYC).", "Our DFT code, r²SCAN DFPT Γ-point phonons, permittivity and Born charges with their ground state (6 atoms, 135 k-points, further k-points of its own for the field's response): 19 s on 16 vCPUs (AMD EPYC).", "pydefect, finite-size charge corrections, 9 runs: 2 to 3 s each on 4 vCPUs (AMD EPYC), summing to 25 s.", "Its runs, timed or not, include those on the perfect crystal, and any on an element, but not those behind its hull of competing phases."]}}